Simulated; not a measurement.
{"formula": "GdPtSi", "space_group": "I4_1md", "property": "orbital make-up of the electronic states", "method": {"name": "r²SCAN, with Löwdin's projections of the states", "program": "our DFT code", "known_error": "In our tests on 61 crystals, our DFT code and VASP agreed within 0.05 eV on a centre and 1 point on a share nine times in ten, but another choice of orbitals often changes a share by 10 to 60% of itself, and typically moves a centre by 0.1 eV, or by 0.3 for an early metal's d and 0.7 for a metal's p."}, "notes": ["Our DFT code projects the states on free atoms' orbitals, made orthogonal by Löwdin's method, and our own script averages over energy, so counts and shares are approximate.", "A shell's centre is the mean energy of the middle 80% of its filled states, over all its element's atoms, and its marks are the means around their 10% and 90% points. Its count includes its share of the bonds, so a formally empty shell has one too.", "r²SCAN puts Gd's filled 4f states about 3 eV too high, and its empty ones too low.", "Energies are from the Fermi level, and states are counted down to −12 eV, or −17 for Gd 5d and Si 3p. A shell may have gaps between its marks, so its centre is a mean and needn't be a level. Weight in a distant band can pull a mark far out, and the centre too.", "Densities of states are of both spins, and are converged to about 5%, except beside narrow peaks and in dips. Those at the Fermi level are averaged over about 0.1 eV, so beside a steep edge they take in its tail.", "The rest of the states lies in shells that aren't named, such as most elements' outer s, or in no orbital, as between the atoms. Most metals' empty p shells aren't projected on, so their neighbours' counts and shares take in part of that weight.", "The d shell of Gd is wide enough to take in part of the neighbours' states, so its weight in the filled states and at the Fermi level can be too high.", "These states are calculated without spin–orbit coupling, which would split Gd 4f and Pt 5d.", "The remaining notes are on the crystal's structure and ground state.", "r²SCAN can choose the wrong magnetic order in a metal."], "caution": "The crystal's structure or ground state is in some doubt; see the notes after the results.", "structure": {"cell": {"a": 4.134, "c": 14.327}, "sites": [["Gd", "4a", 0, 0, 0], ["Pt", "4a", 0, 0, 0.4139], ["Si", "4a", 0, 0, 0.581]], "relaxed_in": "r²SCAN", "starting_structure": "a calculated one from the Materials Project"}, "values": {"filled_shells": {"Gd 5d": {"electrons_per_atom": 2.0, "centre_eV": -2.77, "lower_mark_eV": -7.3, "upper_mark_eV": -0.3}, "Gd 4f": {"electrons_per_atom": 7.1, "centre_eV": -5.36, "lower_mark_eV": -5.4, "upper_mark_eV": -5.2}, "Pt 5d": {"electrons_per_atom": 9.0, "centre_eV": -3.99, "lower_mark_eV": -5.5, "upper_mark_eV": -2.2}, "Si 3p": {"electrons_per_atom": 3.0, "centre_eV": -3.11, "lower_mark_eV": -5.8, "upper_mark_eV": -0.5}}, "states_at_the_fermi_level_per_eV_per_atom": 0.52, "mean_states_per_eV_per_atom_in_ranges_from_the_fermi_level": {"−1.5 to 0 eV": 0.6, "−0.3 to 0 eV": 0.6, "0 to 0.3 eV": 0.56, "0 to 1.5 eV": 0.58}, "shares_at_the_fermi_level_percent": {"Gd 5d": 40, "Si 3p": 30, "Pt 5d": 15, "Gd 4f": 2, "the rest": 12}, "states_at_the_fermi_level_per_eV_per_atom_of_its_element": {"Gd 5d": 0.62, "Gd 4f": 0.038, "Pt 5d": 0.23, "Si 3p": 0.48}}, "ground_state": {"method": "r²SCAN", "program": "our DFT code", "energy_above_hull_meV_per_atom": 0, "magnetic_order": "antiferromagnetic", "kind_of_order_is_decided_in_this_method": false}, "notes_on_the_results": {"notes": ["Within 1.5 eV of the Fermi level the density of states, per eV and atom and averaged over about 0.1 eV, is highest (0.74) at the upper end of that range. Within 1.5 eV of the Fermi level it is lowest (0.46) at −1.10 eV.", "The remaining notes are on the crystal's structure and ground state.", "The magnetic order is undecided, since the lowest states are too close to rank with confidence."]}, "run_times": {"this_property": ["Our DFT code, r²SCAN single point with density of states (24 atoms, 5×5×5 k-mesh, 9×9×9 k-mesh for the density of states, spin-polarised): 8.1 min on 16 vCPUs (AMD EPYC)."]}}